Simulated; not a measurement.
{"formula": "TiCr6P4", "space_group": "P-6m2", "property": "orbital make-up of the electronic states", "method": {"name": "r²SCAN, with Löwdin's projections of the states", "program": "our DFT code", "known_error": "In our tests on 61 crystals, our DFT code and VASP agreed within 0.05 eV on a centre and 1 point on a share nine times in ten, but another choice of orbitals often changes a share by 10 to 60% of itself, and typically moves a centre by 0.1 eV, or by 0.3 for an early metal's d and 0.7 for a metal's p."}, "notes": ["Our DFT code projects the states on free atoms' orbitals, made orthogonal by Löwdin's method, and our own script averages over energy, so counts and shares are approximate.", "A shell's centre is the mean energy of the middle 80% of its filled states, over all its element's atoms, and its marks are the means around their 10% and 90% points. Its count includes its share of the bonds, so a formally empty shell has one too.", "Energies are from the Fermi level, and states are counted down to −17 eV. A shell may have gaps between its marks, so its centre is a mean and needn't be a level. Weight in a distant band can pull a mark far out, and the centre too.", "Densities of states are of both spins, and are converged to about 5%, except beside narrow peaks and in dips. Those at the Fermi level are averaged over about 0.1 eV, so beside a steep edge they take in its tail.", "The rest of the states lies in shells that aren't named, such as most elements' outer s, or in no orbital, as between the atoms. Most metals' empty p shells aren't projected on, so their neighbours' counts and shares take in part of that weight.", "The remaining notes are on the crystal's structure and ground state.", "r²SCAN puts the magnetic metals Cr, Fe and Co too low in energy beside many of their compounds, so one that has been made can seem unstable, most of all where that element is among its competing phases.", "r²SCAN can give a metal moments that are too large, or that the real one lacks, and can choose the wrong order."], "caution": "The crystal's structure or ground state is in some doubt; see the notes after the results.", "values": {"filled_shells": {"Ti 3d": {"electrons_per_atom": 2.9, "centre_eV": -2.54, "lower_mark_eV": -6.5, "upper_mark_eV": -0.5}, "Cr 3d": {"electrons_per_atom": 5.3, "centre_eV": -2.31, "lower_mark_eV": -5.7, "upper_mark_eV": -0.6}, "P 3p": {"electrons_per_atom": 3.7, "centre_eV": -4.94, "lower_mark_eV": -6.8, "upper_mark_eV": -2.5}}, "states_at_the_fermi_level_per_eV_per_atom": 0.4, "mean_states_per_eV_per_atom_in_ranges_from_the_fermi_level": {"−1.5 to 0 eV": 0.82, "−0.3 to 0 eV": 0.46, "0 to 0.3 eV": 0.67, "0 to 1.5 eV": 0.96}, "shares_at_the_fermi_level_percent": {"Cr 3d": 72, "Ti 3d": 14, "P 3p": 8, "the rest": 5}, "states_at_the_fermi_level_per_eV_per_atom_of_its_element": {"Ti 3d": 0.61, "Cr 3d": 0.53, "P 3p": 0.092}}, "structure": {"cell": {"a": 7.079, "c": 3.208}, "sites": [["Ti", "1a", 0, 0, 0], ["Cr", "3j", 0.5389, 0.4611, 0], ["Cr", "3k", 0.1984, 0.8016, 0.5], ["P", "1c", "1/3", "2/3", 0], ["P", "3k", 0.8278, 0.1722, 0.5]], "relaxed_in": "r²SCAN", "starting_structure": "a calculated one, made by putting other elements into a structure from the Materials Project or the Crystallography Open Database and relaxing it with the learned potential PET-OMat"}, "ground_state": {"method": "r²SCAN", "program": "our DFT code", "energy_above_hull_meV_per_atom": 51, "magnetic_order": "antiferromagnetic"}, "notes_on_the_results": {"notes": ["Within 1.5 eV of the Fermi level the density of states, per eV and atom and averaged over about 0.1 eV, is highest (1.42) at +1.05 eV. Within 1.5 eV of the Fermi level it is lowest (0.37) at −0.05 eV.", "The remaining notes are on the crystal's structure and ground state.", "In its magnetic order, a distortion strains the crystal by up to 0.4% and shifts atoms by up to 0.10 Å, which is averaged out in the structure that is given."]}, "run_times": {"this_property": ["Our DFT code, r²SCAN single point with density of states (22 atoms, 6×6×6 k-mesh, 1,210-point k-mesh for the density of states, spin-polarised): 8.3 min on 16 vCPUs (Intel Xeon)."]}}